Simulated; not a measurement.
{"step": "CH2CO* → CH2* + CO*", "face": "Ru(10-11)", "about": "Part of a network of reactions for the thermal atomic layer deposition of Ru on itself. The slab was cut from the crystal at rev-vdW-DF2's lattice (a = 2.711, c = 4.276 Å), and is 6.5 Å thick, with its lowest 50% of atoms held. In rev-vdW-DF2 its surface energy is 10% above that of the lowest face that was tried, (0001). In rev-vdW-DF2's tests of this slab with Cl, CO and an adatom, a finer k-mesh than the energies' moved an energy of adsorption by up to 0.02 eV (1.0%), a wider cell (where the site was the same) by 0.008 eV (0.4%), and more held layers by 0.09 eV (4.8%), where the percentages are of those energies' mean size.", "method": "Plane-wave PAW DFT in our DFT code. rev-vdW-DF2 made the structures and vibrations, from starts that learned potentials proposed, and r²SCAN+rVV10, optB88-vdW and RPBE are single points on those structures. optB88-vdW is close kin to rev-vdW-DF2, so their agreement shows little, and RPBE has no dispersion, so it binds large fragments too weakly. A star marks what is adsorbed. Each fragment is alone in its cell on a clean face, where a film that grows is crowded and rough. Energies are electronic, with no zero-point energy unless they say so. The slab is Ru56, with its lowest 28 atoms held, in a cell of 0.93 nm² by 22.5 Å, with a dipole correction. Its k-mesh is 2×2 shifted for structures and 3×3 for energies, which are extrapolated from a Gaussian smearing of 0.2 eV. Each energy had a search for lower electronic states. rev-vdW-DF2's also tested for a magnet, and the other methods have spin only where it found one. Wavenumbers are with the slab held still, so by the reduced mass the stretch of a bond to one of its atoms is too low, by up to about half where that atom is much the lighter. Reactants and products are each at their lowest found, and apart, from runs that aren't among those timed here. Free molecules and solids were relaxed in rev-vdW-DF2 too, in cells and meshes of their own, and each method has one cutoff for them and the slab. Atoms count as bonded within 1.22 times the sum of their covalent radii plus 0.1 Å, and hollows of different stacking aren't told apart.", "search": "The learned potential PET-MAD began 18 scans and 40 guesses with the bonds half made, and refined the lowest, which it also tried at 24 other places. Another learned potential climbed from 32 copies of the lowest tops. DFT tried 4 of the lowest paths, and a lower one may exist. Moves between sites and conformers are taken to be faster than the step. One calculator jumped between all these structures, which is the likely cause of any warning on its trajectory's energy.", "known_errors": ["Against 15 barriers of small molecules on Ru, Rh, Ir and NiAl, derived from measurements (three are those of functionals that match molecular beams, one of them RPBE), the mean absolute error was 0.41 eV (46% of the mean size) in rev-vdW-DF2, 0.50 (55%) in r²SCAN+rVV10, 0.35 (39%) in optB88-vdW and 0.16 (18%) in RPBE. On average rev-vdW-DF2 put the 7 from the gas 0.56 eV (77%) too low, the 5 splittings on the surface 0.29 eV (31%) too low and the 3 recombinations 0.28 eV (22%) too high. In rev-vdW-DF2, 29 differences between them of over 0.2 eV (0.87 on average) were 58% off, and 86% had the right sign. So rev-vdW-DF2 missed our pass mark (0.2 eV and 25%, with differences under 50% off and 85% right in sign). RPBE met it. Trends between faces are barely tested. No measured case had a halogen, a precursor or a large ligand, or was on Mo or a silicide.", "A random 162 steps were searched again on PET-MAD alone, about three times as hard and from another seed. In rev-vdW-DF2 its top was over 0.1 eV lower (about 14% of a typical barrier) in 24, and that much higher in 11. Only 10 of the lower ones were converged saddles that lead to the products, and those were at most 0.5 eV lower.", "As a test of the program alone, VASP made r²SCAN+rVV10 single points on the same structures for 1099 steps of smaller fragments without spin. Its barriers differed from our DFT code's by a mean 0.004 eV (0.6% of their mean size), and by at most 0.03."], "outcome": "The top is a saddle that was converged on DFT's forces, with a negative curvature along its mode. DFT relaxations from its two sides gave the structures before and after it. Those could stop at 0.05 eV/Å, so either may be a shelf and no true minimum. The saddle's mode hardly changes the reacting C–C distance, so it's mainly another motion, such as a turn, a slide or an approach to the slab.", "top_above_the_reactants_eV": {"rev-vdW-DF2": 0.89, "r²SCAN+rVV10": 0.91, "optB88-vdW": 0.94, "RPBE": 0.72, "range": "0.22 eV, 25% of their mean size (0.05 eV without RPBE)"}, "top_above_the_free_molecule_eV": {"rev-vdW-DF2": -1.69, "r²SCAN+rVV10": -1.97, "optB88-vdW": -1.55, "RPBE": -0.78, "range": "1.19 eV, 79% of their mean size (0.42 eV without RPBE)", "signs": "agree"}, "reaction_energy_eV": {"rev-vdW-DF2": -0.52, "r²SCAN+rVV10": -0.55, "optB88-vdW": -0.41, "RPBE": -0.65, "range": "0.24 eV, 45% of their mean size (0.14 eV without RPBE)", "signs": "agree"}, "rates": {"about": "By transition-state theory, at kT/h over the highest in free energy of the top and the two sides, with no tunnelling, diffusion or count of equivalent paths. Where two fragments meet, a constant is per site, and is to be multiplied by both coverages. The adsorbate's atoms vibrate harmonically on a rigid slab, with imaginary modes and those under 50 cm⁻¹ raised to that, which understates the entropy of what is loosely bound.", "°C": [200, 300, 400], "forward": {"rev-vdW-DF2_zero_point_change_to_the_top_eV": -0.11, "rev-vdW-DF2_prefactor_over_the_top_at_300_°C_per_s": "2.9e+13", "log10_rate_constant_per_s": {"rev-vdW-DF2": [5.0, 6.6, 7.7], "r²SCAN+rVV10": [4.8, 6.4, 7.5], "optB88-vdW": [4.5, 6.1, 7.3], "RPBE": [6.9, 8.1, 9.0], "range": [2.4, 2.0, 1.7], "range_without_RPBE": [0.5, 0.5, 0.4]}}, "backward": {"rev-vdW-DF2_zero_point_change_to_the_top_eV": 0.06, "rev-vdW-DF2_prefactor_over_the_top_at_300_°C_per_s": "3.8e+12", "log10_rate_constant_per_s": {"rev-vdW-DF2": [-3.0, -0.3, 1.6], "r²SCAN+rVV10": [-3.6, -0.8, 1.2], "optB88-vdW": [-2.4, 0.2, 2.0], "RPBE": [-2.6, 0.0, 1.9], "range": [1.2, 1.0, 0.8], "range_without_RPBE": [1.2, 1.0, 0.8]}}, "from_the_gas": {"about": "Of an ideal gas that is trapped at every collision, and then either leaves or takes this step, on 15 sites a nm².", "collisions_per_site_and_s_at_10_Pa": [12000.0, 11000.0, 10000.0], "log10_chance_per_collision": {"rev-vdW-DF2": [0.0, 0.0, 0.0], "r²SCAN+rVV10": [0.0, 0.0, 0.0], "optB88-vdW": [0.0, 0.0, 0.0], "RPBE": [0.0, 0.0, 0.0], "range": [0.0, 0.0, 0.0], "range_without_RPBE": [0.0, 0.0, 0.0]}}}, "in_rev-vdW-DF2": {"apart": {"CH2CO*": "C to 1 Ru; C to 2 Ru; O to 2 Ru", "CH2*": "C to 3 Ru; H to 1 Ru", "CO*": "C to 4 Ru"}, "along_the_path": {"before": {"eV_against_the_top_on_the_structures_mesh": -0.17, "parting_C1–C4_Å": 1.45, "bonded": "C to 2 Ru (×2); H to 1 Ru; O to 1 Ru"}, "top": {"eV_against_the_top_on_the_structures_mesh": 0.0, "parting_C1–C4_Å": 1.58, "bonded": "C to 3 Ru; C to 1 Ru"}, "after": {"eV_against_the_top_on_the_structures_mesh": -1.21, "parting_C1–C4_Å": 3.24, "bonded": "C to 3 Ru; H to 1 Ru; C to 4 Ru"}}, "at_the_top": {"bonds_to_the_slab_Å": {"C1–Ru(s)": [2.18, 2.29, 2.39], "C4–Ru(s)": [1.96]}, "own_bonds_Å": {"C1–H2": 1.14, "C1–H3": 1.11, "C1–C4": 1.58, "C4–O5": 1.21}, "bader_charge_e": -0.56, "bader_charges_e": {"C1": -0.36, "H2": 0.04, "H3": 0.07, "C4": 0.76, "O5": -1.07}, "work_function_eV": {"clean": 5.2, "with_it": 5.2}, "d_band_centre_of_the_bonded_atoms_when_clean_eV": -1.38, "largest_move_of_a_slab_atom_Å": 0.1, "wavenumbers_cm-1": "54i 93 179 242 303 360 486 542 588 899 934 1261 1659 2507 2884", "structure_Å": "C1 0.00 0.00 1.49; H2 -0.59 -0.95 1.72; H3 0.81 0.10 2.24; C4 -1.05 1.17 1.61; O5 -1.74 1.53 2.54; Ru(s) -0.33 1.34 -0.19; Ru(s) -0.34 -1.44 -0.26; Ru(s) 1.89 -0.05 0.02"}}, "notes": ["No barrier was sought between the gas and its adsorbed state."], "run_times": ["a search for a fragment's poses with the learned potential PET-MAD (61 atoms): 230 s on 16 vCPUs (AMD EPYC).", "a search for a step's saddles with the learned potential PET-MAD (61 atoms): 1,015 s on 16 vCPUs (AMD EPYC).", "rev-vdW-DF2 search for a saddle and its ends in our DFT code, with the learned potential PET-MAD choosing the steps, 2 runs (61 atoms): 366 to 1,043 s each on 16 vCPUs (AMD EPYC).", "rev-vdW-DF2 relaxation of a slab in our DFT code (56 atoms): 27 s on 16 vCPUs (AMD EPYC).", "rev-vdW-DF2 single point on a slab in our DFT code, with a search for lower electronic states, 3 runs (56 to 61 atoms): 19 to 285 s each on 16 vCPUs (AMD EPYC, Intel Xeon).", "r²SCAN+rVV10 single point on a slab in our DFT code, with a search for lower electronic states, 2 runs (56 to 61 atoms): 134 to 444 s each on 16 vCPUs (AMD EPYC, Intel Xeon).", "optB88-vdW single point on a slab in our DFT code, with a search for lower electronic states, 2 runs (56 to 61 atoms): 41 to 45 s each on 16 vCPUs (AMD EPYC).", "RPBE single point on a slab in our DFT code, with a search for lower electronic states, 2 runs (56 to 61 atoms): 40 to 65 s each on 16 vCPUs (AMD EPYC, Intel Xeon).", "searches for saddles and their ends with a learned potential, and not DFT (61 atoms): 28 s on one shared H100.", "rev-vdW-DF2 force constants of an adsorbate by finite differences in our DFT code (61 atoms): 393 s on 16 vCPUs (AMD EPYC)."]}